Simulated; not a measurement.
{"formula": "NaTl2UCl6", "space_group": "C2/m", "property": "electric field gradients and quadrupole couplings", "method": {"name": "r²SCAN+U (U = 1 eV on uranium)", "program": "dft", "known_error": "In our tests on 74 crystals, none a known magnet or with a U, 83 quadrupole couplings lay typically 10% from the measured ones, but small ones can be far off, and in four salts with nearly degenerate d orbitals Fe's Mössbauer splittings were mostly 1.6 to 3 times too large."}, "notes": ["The gradients are for atoms at rest. Vzz is the tensor's principal value of largest size. A coupling is the size of eQVzz/h, for the isotope's tabulated quadrupole moment Q (Stone, IAEA, INDC(NDS)-0833, 2021). A site's number counts its element's sites in the structure's order.", "Spin–orbit coupling is left out, which can move the gradients at and beside Tl and U. In our tests it moved some heavy elements' by next to nothing, and Bi's in Bi₂Se₃ by over half.", "We haven't compared a gradient at Tl with measurement, so the known error doesn't cover it.", "The gradients are those of the magnetic state, whose order, uneven filling of the orbitals or slight distortion can give a site a gradient or an asymmetry that the structure's symmetry forbids. Where it makes a site's atoms differ, the largest is given. An NQR line leaves out the hyperfine field of that order, which would split it.", "The remaining notes are on the crystal's structure and ground state.", "The ground state's moments on uranium are the spins alone, without the orbital moments that spin–orbit coupling brings. The real moments on uranium, and their order, may be quite different, or they may vanish.", "In our tests on UO₂, CeO₂ and CeF₃, the gap in r²SCAN+U was about 1 to 3 eV too narrow (against the measured gaps in Chen and Kaltsoyannis, J. Phys. Chem. C 126, 11426, 2022; Lukens et al., Chemical Science, 2023; and Itoh et al., Journal of Luminescence, 2009).", "With spin–orbit coupling a gap in r²SCAN+U is usually too narrow, so it needn't be nearer the real one than the gap without.", "r²SCAN+U can choose the wrong magnetic order, or give one to a crystal that really has none."], "caution": "Some of these results are doubtful; see the notes after them.", "structure": {"cell": {"a": 13.043, "b": 7.536, "c": 7.696, "beta": 125.76}, "sites": [["Na", "2a", 0, 0, 0], ["Tl", "4i", 0.2543, 0, 0.7796], ["U", "2d", 0, 0.5, 0.5], ["Cl", "4i", 0.2509, 0, 0.3558], ["Cl", "8j", 0.0606, 0.2483, 0.808]], "relaxed_in": "r²SCAN+U (U = 1 eV on uranium)", "starting_structure": "a calculated one from the Alexandria database"}, "values": {"sites": {"Na": {"Vzz_1e21_V_per_m2": 0.151, "asymmetry": 0.28, "isotope": "23Na", "quadrupole_coupling_size_MHz": 0.379, "highest_NQR_line_MHz": 0.192}, "Tl": {"Vzz_1e21_V_per_m2": -4.4, "asymmetry": 0.36}, "U": {"Vzz_1e21_V_per_m2": null}, "Cl1": {"Vzz_1e21_V_per_m2": 2.27, "asymmetry": 0.39, "Vzz_axis": "towards a neighbouring U", "isotope": "35Cl", "quadrupole_coupling_size_MHz": 4.47, "highest_NQR_line_MHz": 2.29}, "Cl2": {"Vzz_1e21_V_per_m2": 1.81, "asymmetry": 0.92, "Vzz_axis": "at 12° to its shortest bond (to U)", "isotope": "35Cl", "quadrupole_coupling_size_MHz": 3.58, "highest_NQR_line_MHz": 2.03}}}, "ground_state": {"method": "r²SCAN+U", "program": "dft", "energy_above_hull_meV_per_atom": 38, "magnetic_order": "ferromagnetic", "kind_of_order_is_decided_in_this_method": false}, "notes_on_the_results": {"notes": ["In 10²¹ V/m², Vzz comes out as +7.53 (asymmetry 0.78) at U. That isn't given as a value, since the f shell may be partly filled, and this calculation can't be relied on for which of its orbitals are filled.", "By Löwdin's projections, Cl1's p orbital along the axis of Vzz holds 1.80 electrons, and the two across it 1.85 each on average; Cl2's p orbital along the axis of Vzz holds 1.80 electrons, and the two across it 1.84 each on average. These counts move charge from anions to cations, so they compare only between sites with like neighbours, and to about 0.03 electron. In our tests an imbalance of under 0.2 electron followed the gradient poorly.", "Where the asymmetry is near 1, Vzz's sign and axis say little.", "The remaining notes are on the crystal's structure and ground state.", "The magnetic order is undecided, since the lowest states are too close to rank with confidence. The spins lie 7.5 Å or more apart and hardly couple, so they would be paramagnetic at all but the lowest temperatures.", "The electrons with a U may settle in several states, and this is the lowest that a search found in this cell."]}, "run_times": {"this_property": ["r²SCAN+U single point with electric field gradients (10 atoms, 128 k-points, spin-polarised): 25 s on 16 vCPUs (Intel Xeon).", "r²SCAN+U single point (10 atoms, 128 k-points, spin-polarised): 49 s on 16 vCPUs (Intel Xeon).", "Together these used 20 vCPU-minutes."]}}